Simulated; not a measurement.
{"formula": "MgCdTe2", "space_group": "P3m1", "property": "point defect", "of": {"defect": "interstitial H"}, "method": {"name": "r²SCAN+rVV10 supercell at one k-point, searched from several starting structures in PBEsol, corrected for its size, and set against HSE06's band edges", "program": "VASP 6.6.1, with our DFT code for the band edges and the permittivity, and pydefect 0.10.1 for the correction", "known_error": "Hydrogen's levels were 0.07 eV from measured ones on average in eight semiconductors; formation energies were 0.5 eV off for Schottky and Frenkel pairs, nearly all in halides, and a like calculation of neutral oxygen vacancies was 0.8 eV off."}, "notes": ["Charges from +1 to −1 were calculated, in a supercell of 48 atoms whose images lie 11.8 Å apart. There, at one mean-value k-point, away from Γ, VASP relaxed twelve defect structures with PBEsol, and then, with r²SCAN+rVV10, the best at each charge that the defect held. A relaxation stops, often at its first step in the second functional, once it is predicted to gain under 4 meV more in the first or 8 meV in the second, and that gain is counted. One that runs out of steps may have up to 50 meV left. The size correction (after Kumagai and Oba) uses a static permittivity of 8.5 to 8.7 by axis.", "H₂ is taken as no richer than at 1000 K and 1 bar, and all else is at 0 K.", "Only its likeliest places were calculated, so a lower one may have been missed. Only the nearest neighbours are listed, so longer bonds may be left out.", "The remaining notes are on the crystal's structure and ground state.", "The gap in r²SCAN+rVV10 is typically 20 to 30% too narrow, by our tests.", "With spin–orbit coupling a gap in r²SCAN+rVV10 is usually too narrow, so it needn't be nearer the real one than the gap without."], "caution": "Some of these results are doubtful; see the notes after them.", "structure": {"cell": {"a": 4.584, "c": 7.483}, "sites": [["Mg", "1a", 0, 0, 0], ["Cd", "1b", "1/3", "2/3", 0.4951], ["Te", "1a", 0, 0, 0.6266], ["Te", "1b", "1/3", "2/3", 0.1175]], "relaxed_in": "r²SCAN+rVV10", "starting_structure": "a calculated one from the Alexandria database"}, "values": {"host_band_gap_eV": 2.22, "stable_charges": [1, -1], "transition_levels": [{"charges": "+1/-1", "above_valence_band_eV": 1.12, "below_conduction_band_eV": 1.11}], "formation_energy_with_fermi_level_at_valence_band_top_eV": {"+1": 0.85, "-1": 3.08}, "formation_energy_with_fermi_level_in_mid_gap_eV": 1.96, "growth_for_these_energies": {"favours_the_defect": "most", "chemical_potentials_from_elements_at_0_K_eV": {"H": -0.71}, "in_equilibrium_with": ["H₂ gas at 1000 K and 1 bar"]}}, "ground_state": {"method": "r²SCAN+rVV10", "program": "our DFT code", "energy_above_hull_meV_per_atom": 4, "magnetic_order": "none"}, "notes_on_the_results": {"notes": ["Aligned by the mean electrostatic potential, HSE06's valence-band top lies 0.24 eV below r²SCAN+rVV10's, and its conduction-band bottom 0.14 eV above r²SCAN+rVV10's, whose gap is 1.84 eV with the supercell's settings. These values leave out spin–orbit coupling, which narrows the ground state's gap by 0.25 eV. Unless it is said below, a deep level stays put while those edges move, so its depth changes by that edge's shift.", "The level (+1/−1) takes more than one electron at once (negative U), and there the charge 0 lies 0.51 eV higher with its hole self-trapped (and its self-interaction taken out).", "At a charge of +1, it has 1 Te at 1.68 Å, and one Mg atom has moved 1.5 Å away from it. At a charge of −1, it has 3 Mg at 2.03 to 2.09 Å, and 3 Mg atoms have moved 0.6 to 0.7 Å towards it.", "These further numbers aren't settled. The distortion that traps the hole costs 1.02 eV, so that its light would peak at 0.60 eV.", "With the Fermi level at the valence-band top, the formation energy is 2.48 eV at a charge of 0. By these runs that charge is never stable.", "Another form of this crystal is 1 meV per atom lower, so this one may be unstable to a distortion that this supercell can't hold."]}, "run_times": {"this_property": ["Our DFT code, r²SCAN single point, 2 runs (4 atoms): 5 s (75 k-points) and 7 s (320 k-points) on 4 vCPUs (AMD EPYC).", "Our DFT code, r²SCAN single point with band energies, 3 runs (4 atoms): from 5 s (75 k-points, bands at 7 k-points) to 9 s (75 k-points, bands at 68 k-points) on 4 vCPUs (AMD EPYC), summing to 22 s.", "Our DFT code, HSE06 single point with band energies (4 atoms, 75 k-points, bands at 1 k-point): 17 s on 16 vCPUs (AMD EPYC).", "Our DFT code, r²SCAN DFPT Γ-point phonons, permittivity and Born charges with their ground state (4 atoms, 144 k-points, further k-points of its own for the field's response): 69 s on 4 vCPUs (AMD EPYC).", "pydefect, finite-size charge corrections, 17 runs: 2 to 5 s each on 4 vCPUs (Intel Xeon), summing to 38 s.", "Its runs, timed or not, include those on the perfect crystal, and any on an element, but not those behind its hull of competing phases."]}}